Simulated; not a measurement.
{"formula": "V6RuIr", "space_group": "Amm2", "property": "orbital make-up of the electronic states", "method": {"name": "r²SCAN, with Löwdin's projections of the states", "program": "our DFT code", "known_error": "In our tests on 61 crystals, our DFT code and VASP agreed within 0.05 eV on a centre and 1 point on a share nine times in ten, but another choice of orbitals often changes a share by 10 to 60% of itself, and typically moves a centre by 0.1 eV, or by 0.3 for an early metal's d and 0.7 for a metal's p."}, "notes": ["Our DFT code projects the states on free atoms' orbitals, made orthogonal by Löwdin's method, and our own script averages over energy, so counts and shares are approximate.", "A shell's centre is the mean energy of the middle 80% of its filled states, over all its element's atoms, and its marks are the means around their 10% and 90% points. Its count includes its share of the bonds, so a formally empty shell has one too.", "Energies are from the Fermi level, and states are counted down to −12 eV, or −17 for V 3d. A shell may have gaps between its marks, so its centre is a mean and needn't be a level. Weight in a distant band can pull a mark far out, and the centre too.", "Densities of states are of both spins, and are converged to about 5%, except beside narrow peaks and in dips. Those at the Fermi level are averaged over about 0.1 eV, so beside a steep edge they take in its tail.", "The rest of the states lies in shells that aren't named, such as most elements' outer s, or in no orbital, as between the atoms. Most metals' empty p shells aren't projected on, so their neighbours' counts and shares take in part of that weight.", "These states are calculated without spin–orbit coupling, which would split Ir 5d."], "structure": {"cell": {"a": 4.202, "b": 5.976, "c": 8.427}, "sites": [["V", "2a", 0, 0, 0], ["V", "2b", 0.5, 0, 0.2467], ["V", "4d", 0, 0.2419, 0.2479], ["V", "4e", 0.5, 0.2458, 0.9993], ["Ru", "2a", 0, 0, 0.499], ["Ir", "2b", 0.5, 0, 0.7503]], "relaxed_in": "r²SCAN", "starting_structure": "a calculated one from the Alexandria database"}, "values": {"filled_shells": {"V 3d": {"electrons_per_atom": 3.9, "centre_eV": -1.94, "lower_mark_eV": -4.4, "upper_mark_eV": -0.6}, "Ru 4d": {"electrons_per_atom": 7.3, "centre_eV": -3.4, "lower_mark_eV": -5.0, "upper_mark_eV": -1.7}, "Ir 5d": {"electrons_per_atom": 7.8, "centre_eV": -4.3, "lower_mark_eV": -5.2, "upper_mark_eV": -2.3}}, "states_at_the_fermi_level_per_eV_per_atom": 0.57, "mean_states_per_eV_per_atom_in_ranges_from_the_fermi_level": {"−1.5 to 0 eV": 1.06, "−0.3 to 0 eV": 0.5, "0 to 0.3 eV": 0.58, "0 to 1.5 eV": 1.25}, "shares_at_the_fermi_level_percent": {"V 3d": 75, "Ru 4d": 6, "Ir 5d": 5, "the rest": 13}, "states_at_the_fermi_level_per_eV_per_atom_of_its_element": {"V 3d": 0.57, "Ru 4d": 0.3, "Ir 5d": 0.24}}, "ground_state": {"method": "r²SCAN", "program": "our DFT code", "energy_above_hull_meV_per_atom": 40, "magnetic_order": "none"}, "notes_on_the_results": {"notes": ["Within 1.5 eV of the Fermi level the density of states, per eV and atom and averaged over about 0.1 eV, is highest (1.76) at +0.80 eV. Within 1.5 eV of the Fermi level it is lowest (0.46) at −0.20 eV."]}, "run_times": {"this_property": ["Our DFT code, r²SCAN single point with density of states (8 atoms, 441 k-points, 3,136-point k-mesh for the density of states): 45 s on 16 vCPUs (AMD EPYC)."]}}